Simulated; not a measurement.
{"formula": "YIrSi", "space_group": "Pnma", "property": "relaxed structure and formation energy", "method": {"name": "r²SCAN", "program": "our DFT code", "known_error": "On alloys and other crystals with few anions or none in our tests, it missed measured formation enthalpies by 0.05 eV per atom and volumes by 1.5% on average."}, "notes": ["A learned potential took the relaxation's first steps, and DFT finished it. No distortion of lower symmetry was looked for, except any that an order of spins or orbitals brings, so the crystal may be unstable against one.", "The values with spin–orbit coupling rest on a further run, with no atom moved. All the others leave it out.", "The hull is built from a list of measured and predicted phases of these elements, in the same method. Most of those were relaxed by a learned potential and then loosely by DFT, which in a few left the potential's cell as it was.", "In our tests the cohesive energies of 22 transition metals missed by 0.4 eV per atom on average, and a compound carries its elements' errors in proportion.", "The states at the Fermi level are averaged over about 0.1 eV.", "The formation energy is relative to hcp Y (ferromagnetic in r²SCAN, unlike the real metal; the moments lower it by about 40 meV per atom), fcc Ir and diamond Si."], "structure": {"cell": {"a": 6.855, "b": 4.223, "c": 7.424}, "sites": [["Y", "4c", 0.0012, 0.25, 0.1876], ["Ir", "4c", 0.1558, 0.25, 0.5665], ["Si", "4c", 0.3001, 0.25, 0.8913]], "relaxed_in": "r²SCAN", "before_relaxation": {"source": "a calculated one from the Materials Project", "space_group": "Pnma", "cell": {"a": 6.852, "b": 4.222, "c": 7.436}, "sites": [["Y", "4c", 0.0017, 0.25, 0.1874], ["Ir", "4c", 0.1562, 0.25, 0.5665], ["Si", "4c", 0.2999, 0.25, 0.8909]]}}, "values": {"formation_energy_eV_per_atom": -1.143, "energy_above_hull_meV_per_atom": 0, "cohesive_energy_eV_per_atom": 6.45, "band_gap_eV": 0.0, "states_at_fermi_level_per_eV_per_atom": 0.33, "unenhanced_sommerfeld_coefficient_mJ_per_K2_per_mol_of_atoms": 0.78, "density_g_per_cm3": 9.56, "volume_Å3_per_atom": 17.91, "magnetic_order": "none", "formation_energy_with_spin_orbit_eV_per_atom": -1.136, "band_gap_with_spin_orbit_eV": 0.0, "states_at_fermi_level_with_spin_orbit_per_eV_per_atom": 0.33, "dimensions_of_bonding": 3, "is_polar": false, "nearest_neighbours_Å": {"Ir–Si": 2.46, "Y–Si": 2.93}, "neighbours": {"Y": "5 Si (2 at 2.93 and 3 at 3.01 Å), 6 Ir at 2.99 to 3.29 Å and 4 Y (2 at 3.50 and 2 at 3.55 Å) [1 more Si at 3.42 Å]", "Ir": "4 Si (1 at 2.46, 2 at 2.50 and 1 at 2.61 Å), 6 Y at 2.99 to 3.29 Å and 2 Ir at 3.16 Å", "Si": "4 Ir (1 at 2.46, 2 at 2.50 and 1 at 2.61 Å) and 5 Y (2 at 2.93 and 3 at 3.01 Å) [1 more Y at 3.42 Å]"}, "shortest_distances_of_other_pairs_Å": {"Si–Si": 3.82}, "lowest_mixture_of_other_formulas": [{"formula": "Y4Ir4Si3", "space_group": "C2/c", "share_of_atoms": 0.524, "formation_energy_eV_per_atom": -1.129, "structure_is_by_analogy": true}, {"formula": "Y2IrSi2", "space_group": "C2/m", "share_of_atoms": 0.238, "formation_energy_eV_per_atom": -1.046, "structure_is_by_analogy": true}, {"formula": "YIr2Si2", "space_group": "I4/mmm", "share_of_atoms": 0.238, "formation_energy_eV_per_atom": -1.175, "structure_is_from": "the Materials Project"}], "energy_above_that_mixture_meV_per_atom": -23}, "measured": ["Measured: band gap 0 eV (a metal, no gap)."], "notes_on_the_results": {"notes": ["An estimate puts this formula's other structure higher. It rests on a stored DFT result in ABINIT's r²SCAN, shifted by a fit to the scale of our DFT code's r²SCAN. Only the shift depends on a structure that a learned potential relaxed. The nearest is in space group P2_13, and is estimated to lie about 55 meV per atom higher.", "The relaxed crystal is itself among the listed phases, one from the Materials Project, and the Materials Project or the COD lists a sample in its space group.", "No lower state came from starting with parallel spins."]}, "run_times": {"relaxation_and_ground_state": ["Our DFT code, r²SCAN single point, 5 runs (12 atoms): from 7 s (160 k-points, light settings) to 31 s (54 k-points, spin-polarised) on 4 vCPUs (AMD EPYC), summing to 1.7 min.", "Our DFT code, r²SCAN relaxation (12 atoms, 200 k-points, 7 steps): 65 s on 16 vCPUs (Intel Xeon).", "Our DFT code, r²SCAN single point with band energies (12 atoms, 224 k-points, bands at 198 k-points): 11 s on 16 vCPUs (AMD EPYC).", "Our DFT code, r²SCAN single point with density of states (12 atoms, 108 k-points, 864-point k-mesh for the density of states): 6 s on 16 vCPUs (AMD EPYC).", "Our DFT code, r²SCAN+SOC single point with density of states (12 atoms, 108 k-points, 864-point k-mesh for the density of states): 93 s on 16 vCPUs (AMD EPYC).", "Together these used 53 vCPU-minutes."]}}